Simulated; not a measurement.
{"formula": "MgPtZn", "space_group": "P-62m", "property": "relaxed structure and formation energy", "method": {"name": "r²SCAN", "program": "our DFT code", "known_error": "On alloys and other crystals with few anions or none in our tests, it missed measured formation enthalpies by 0.05 eV per atom and volumes by 1.5% on average. Its competing phases and elements may have used any of our builds. Put on one zero, their energies agreed within 0.13 meV per atom in nine of ten, but about one magnetic run in fifty ended in another state."}, "notes": ["A learned potential took the relaxation's first steps, and DFT finished it. No distortion of lower symmetry was looked for, except any that an order of spins or orbitals brings, so the crystal may be unstable against one.", "The values with spin–orbit coupling rest on a further run, with no atom moved. All the others leave it out. In our tests on six compounds, our DFT code and VASP differed by 0.01 eV per atom on average in the coupling's effect on the formation energy.", "The hull is built from a list of measured and predicted phases of these elements, in the same method. Most of those were relaxed by a learned potential and then loosely by DFT, which in a few left the potential's cell as it was.", "In our tests the cohesive energies of 22 transition metals missed by 0.4 eV per atom on average, and a compound carries its elements' errors in proportion.", "The states at the Fermi level are averaged over about 0.1 eV.", "A label such as Pt1 counts that element's sites, in the structure's order.", "The formation energy is relative to hcp Mg, fcc Pt and hcp Zn."], "structure": {"cell": {"a": 6.64, "c": 3.911}, "sites": [["Mg", "3f", 0.417, 0, 0], ["Pt", "1a", 0, 0, 0], ["Pt", "2d", "1/3", "2/3", 0.5], ["Zn", "3g", 0.7499, 0, 0.5]], "relaxed_in": "r²SCAN", "before_relaxation": {"source": "a calculated one from the Alexandria database", "space_group": "P-62m", "cell": {"a": 6.617, "c": 4.058}, "sites": [["Mg", "3f", 0.4225, 0, 0], ["Pt", "1a", 0, 0, 0], ["Pt", "2d", "1/3", "2/3", 0.5], ["Zn", "3g", 0.7564, 0, 0.5]]}}, "values": {"formation_energy_eV_per_atom": -0.658, "energy_above_hull_meV_per_atom": 25, "cohesive_energy_eV_per_atom": 3.61, "band_gap_eV": 0.0, "states_at_fermi_level_per_eV_per_atom": 0.29, "unenhanced_sommerfeld_coefficient_mJ_per_K2_per_mol_of_atoms": 0.69, "density_g_per_cm3": 9.5, "volume_Å3_per_atom": 16.59, "magnetic_order": "none", "formation_energy_with_spin_orbit_eV_per_atom": -0.627, "band_gap_with_spin_orbit_eV": 0.0, "states_at_fermi_level_with_spin_orbit_per_eV_per_atom": 0.3, "dimensions_of_bonding": 3, "is_polar": false, "nearest_neighbours_Å": {"Pt–Zn": 2.54, "Mg–Pt": 2.77}, "neighbours": {"Mg": "5 Pt (1 at 2.77 and 4 at 2.79 Å) and 6 Zn (2 at 2.95 and 4 at 3.11 Å)", "Pt1": "6 Zn at 2.57 Å and 3 Mg at 2.77 Å", "Pt2": "3 Zn at 2.54 Å and 6 Mg at 2.79 Å", "Zn": "4 Pt (2 at 2.54 and 2 at 2.57 Å), 2 Zn at 2.88 Å and 6 Mg (2 at 2.95 and 4 at 3.11 Å)"}, "shortest_distances_of_other_pairs_Å": {"Mg–Mg": 3.45, "Pt–Pt": 3.83}, "lowest_mixture_of_other_formulas": [{"formula": "Mg2Pt2Zn", "space_group": "Immm", "share_of_atoms": 0.667, "formation_energy_eV_per_atom": -0.775, "structure_is_from": "Alexandria"}, {"formula": "Mg2PtZn3", "space_group": "R-3m", "share_of_atoms": 0.2, "formation_energy_eV_per_atom": -0.485, "structure_is_from": "Alexandria"}, {"formula": "PtZn3", "space_group": "I4/mmm", "share_of_atoms": 0.133, "formation_energy_eV_per_atom": -0.441, "structure_is_from": "the Materials Project"}], "energy_above_that_mixture_meV_per_atom": 14}, "notes_on_the_results": {"notes": ["The crystal lies 25 meV per atom above another structure of this formula, one built by analogy with a form of MgCoZn, in space group Imma. That structure has a formation energy of −0.683 eV per atom and 16.1 Å³ per atom, and is listed with 6 atoms in its primitive cell. On its own mesh of k-points, that structure's gap is zero in r²SCAN.", "The relaxed crystal is itself among the listed phases, one from Alexandria.", "No lower state came from starting with parallel spins."]}, "run_times": {"relaxation_and_ground_state": ["The learned potential PET-MAD, first guess at the structure, which DFT may not use (9 atoms): 21 s on 4 vCPUs (AMD EPYC).", "Our DFT code, r²SCAN single point, 5 runs (9 atoms): from 12 s (243 k-points, light settings) to 31 s (832 k-points) on 4 vCPUs (Intel Xeon), summing to 1.7 min.", "Our DFT code, r²SCAN relaxation (9 atoms, 360 k-points, 5 steps): 32 s on 4 vCPUs (Intel Xeon).", "Our DFT code, r²SCAN single point with band energies (9 atoms, 360 k-points, bands at 144 k-points): 42 s on 4 vCPUs (Intel Xeon).", "Our DFT code, r²SCAN single point with density of states (9 atoms, 200 k-points, 1,600-point k-mesh for the density of states): 51 s on 4 vCPUs (Intel Xeon).", "Our DFT code, r²SCAN+SOC single point with density of states (9 atoms, 200 k-points, 1,600-point k-mesh for the density of states): 17 s on 16 vCPUs (AMD EPYC).", "Together these used 21 vCPU-minutes."]}}